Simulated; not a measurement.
{"title": "PF₃ breaking the last Si–O back bond of (*O)SiF₃, on α-quartz SiO₂(0001) with 9.7 geminal silanols per nm² (after 1 HF)", "sort": "cleavage of the last back bond", "process": "chemical etching, by neutral molecules or atoms in a vacuum, with no ions, light or solvent", "equation": "(*O)SiF₃ + PF₃(g) → *OPF₂ + SiF₄(g)", "notation": "A star marks an atom that is bound to the rest of the solid, a dot a dangling bond, and (g) one molecule or atom in the gas.", "surface": "α-quartz SiO₂(0001) with 9.7 geminal silanols per nm². On the reacting Si atom, F and F took the place of OH and OH. The surface had already been through (*O)₂SiF₂ + HF(g) → (*O)SiF₃ + *OH. Each earlier step gave the lowest such product that a search found, whatever its barrier.", "molecules": ["PF₃, phosphorus trifluoride"], "series": [{"series": "A molecule breaks one of a surface atom's bonds (the proton's relay: none; the surface: α-quartz SiO₂(0001) with 9.7 geminal silanols per nm²; the site: 1; the bond: to *O (a back bond); the atom's end groups: F₃; the atom's bonds to the solid: 1; the earlier steps: 1 × HF)", "what_changes": "the etchant", "here": "PF₃"}, {"series": "A molecule breaks one of a surface atom's bonds (the etchant: PF₃; the proton's relay: none; the surface: α-quartz SiO₂(0001) with 9.7 geminal silanols per nm²; the site: 1; the atom's end groups at first: F₂; the kind of bond: one to the solid; the earlier steps' gas: HF)", "what_changes": "the number of earlier steps on that atom", "here": "1, (*O)SiF₃, bond to *O (a back bond)"}], "method": {"slab": "The slab was cut from the bulk crystal, with five planes of Si. Its lowest layers are held at the bulk's places, and their cut bonds are capped with OH. Its top was annealed with the learned potential PET-MAD-S 1.6, and r²SCAN+rVV10 then chose among several forms. For this record DFT relaxed all but the 56 held atoms of the slab's 147 (Si₃₅H₂₇O₈₂F₃), in a periodic cell of 12.88 by 12.88 Å at 120° (1.44 nm²) that is 25 Å high. The cell's sides and the held atoms' places were set beforehand, with our DFT code, another plane-wave PAW code.", "dft": "Plane-wave PAW DFT in VASP 6.6.1, with a cutoff of 500 eV, the Γ point alone, Gaussian smearing of 0.01 eV and a dipole correction. Each gas is one molecule in a box, at the same cutoff. The PAW datasets are VASP's F_GW_new, H_GW, O_GW_new, P_h and Si, whose projectors are applied in real space on slabs. Structures were converged on r²SCAN+rVV10's own forces, to 0.03 eV/Å unless a doubt says otherwise, by our optimiser, in which a learned potential only chooses the next point. Each energy is then a single point from a fresh start, with its total moment held at a whole number. Where a closed shell on a slab had orbitals that polarise easily, or a narrow gap, a start with opposed moments was tried too, and a triplet if that won, if the gap was narrow or, in r²SCAN+rVV10, if one atom had filled and empty levels close together. A molecule with a small gap was tried at other total moments. Other methods began from r²SCAN+rVV10's moments, and on a slab kept an open shell's total. The lowest state is given, and that search can miss a lower one. The values in HSE06-D3(BJ), rev-vdW-DF2 and RPBE are such single points on r²SCAN+rVV10's structures, and not those methods' own minima or saddles. RPBE has no dispersion term, so can put a state that dispersion binds, as it does a large adsorbed molecule, far too high. Short launches in RPBE start each run, seed its spins, and print the charges of r²SCAN+rVV10's orbitals, which they then hold still. Their energies and forces, of which VASP can warn, aren't used. HSE06's exact exchange is on VASP's coarser grid (PRECFOCK = Fast), which by an estimate puts about 1% of such cases off by 0.02 to 0.05 eV, or over 10% of a small value.", "search": "Paths were searched with the potential PET-MAD (PET-MAD-S 1.6, learned from r²SCAN without spin), with D3(BJ) added. From 1 choice of reacting atoms it relaxed 128 poses with the bonds half made, tried to climb from 4 of them to saddles, and drove the bonds from 42 other starts, and found 0 paths. 2 of the lowest paths were then tried in DFT. The record gives one that runs downhill from the gas if there is one, and otherwise the lowest, preferring those without side reactions. Each saddle has a negative curvature in DFT, and was followed down on both sides. A lower path, or another reaction altogether, may exist. Any barrier between the gas and the path's start wasn't searched for in DFT. Beside those counts, a second search from 24 new starts, with another learned potential, offered DFT two further paths. The path that is given came from it. The lowest product was also sought by a second search, from new starts.", "clusters": "A value “on a cluster” is the slab's in HSE06-D3(BJ), plus the named method's less HSE06-D3(BJ)'s on H7F6O2PSi3, which is cut from each structure around the reacting atoms, with H on its 6 cut bonds. A gas is its own cluster. Those runs are PySCF's, all-electron and scalar-relativistic (X2C), with density fitting and no counterpoise correction. The functionals are in x2c-TZVPPall with added diffuse functions, and the VV10 and rVV10 terms are evaluated on densities that were converged without them. Whatever the cluster leaves out, such as most of a molecule's binding by dispersion, stays the hybrid's. As a test of the cut, the change from r²SCAN+rVV10 to HSE06-D3(BJ) in the barrier differs by 0.02 eV between cluster and slab, or 1% of that value. In six steps of deposition, ωB97M-V's values on a cluster lay a mean 0.07 eV (6%) from its values on the whole slab in our DFT code, mostly binding more, and 0.19 eV (25%) for one adsorption.", "zero_point_terms": "They are harmonic, from the vibrations of 10 atoms at and around the reacting bonds, with all the others held. DFT's are from central differences of 0.03 Å, which soften the turning of an X–H, so that a free H₂'s or HF's reads up to about 200i cm⁻¹. "}, "known_errors": ["Where 17 saddles from the same search were set against experiments, mostly for small molecules on silicon and metals, r²SCAN+rVV10's energy from the gas was off by 0.38 eV on average (70% of their mean size), and too low in 16. Against seven measured activation energies of eliminations from silanes, halodisilanes and germanes in the gas, r²SCAN+rVV10 with zero-point terms was off by 0.18 eV on average (8%), and missed our mark on the changes between like reactions (0.28 eV off, or about 100% of their mean size). On those molecules ωB97M-V (7%) and CCSD(T) (5%) met our marks. The highest step of one atom's removal didn't predict the measured activation energies of eight whole etches of Si and SiO₂, and missed our mark. Three of those, all by halogens or their atoms, had a stage for which no path to a stable product was found, and the other five were off by 0.8 eV on average (about 80%). These checks, and any counts of repeated searches, are from calculations in our DFT code, another code. The quickest 26 of 28 steps that were searched afresh in both codes had the same sort of outcome, though in one a search found only a part of the path. Their r²SCAN+rVV10 barriers and other energies differed by a mean 0.018 eV (under 2%), and by at most 0.05 eV but for two reaction energies (0.13 and 0.28 eV), whose searches probably found different products. The other 2 weren't compared.", "In a random 44 steps with a whole barrier, a harder search from another seed moved that by a mean 0.04 eV (3%), and lowered no highest saddle by over 0.05 eV, but in two it found only a barrier 0.3 or 0.5 eV (5 or 48%) higher. Of eight with a partial or stray path, it lowered one by 1.05 eV (75% of those barriers' mean). Of 11 with no barrier, it gave a saddle in one. ", "Energies are electronic ones, extrapolated to no smearing, with no zero-point, thermal or entropy terms and no spin–orbit coupling. They hold for this slab and coverage, and the slab's size wasn't varied for this case.", "A surface that earlier steps prepared may not be in its lowest form. "], "reacting_bonds": {"mechanism_searched": "The reacting Si atom gains F, and the O atom from which it parts gains PF₂.", "site_and_mechanism": "directly", "bonds_to_form": ["Si85–F149", "O78–P148"], "bonds_to_break": ["F149–P148", "Si85–O78"]}, "outcome": "Three saddles were found on the path.", "values": [{"quantity": "barrier", "definition": "The energy of saddle 1 less that of the adsorbed complex. It's the path's largest rise from a minimum to a later saddle. The path itself starts 0.06 eV above the latter, and no barrier between those two was calculated. Each method takes its own largest such value, among the sound states that it calculated, so in rev-vdW-DF2 it's from the adsorbed complex to saddle 3; and in RPBE it's from the adsorbed complex to saddle 2.", "eV": {"r²SCAN+rVV10": 2.27, "HSE06-D3(BJ)": 2.57, "rev-vdW-DF2": 2.33, "RPBE": 3.48, "ωB97M-V on a cluster": 2.46}}, {"quantity": "saddle's energy from the gas", "definition": "The energy of saddle 1 less that of the reactants apart. It's negative where the saddle lies below the gas's level. Each method takes its own largest such value, among the sound states that it calculated, so in rev-vdW-DF2 it's from the reactants apart to saddle 3; and in RPBE it's from the reactants apart to saddle 2.", "eV": {"r²SCAN+rVV10": 2.04, "HSE06-D3(BJ)": 2.38, "rev-vdW-DF2": 2.17, "RPBE": 3.66, "ωB97M-V on a cluster": 2.28}}, {"quantity": "reverse barrier", "definition": "The energy of saddle 1 less that of the path's end. It's the largest such rise on the way back from the path's end. Each method takes its own largest such value, among the sound states that it calculated, so in rev-vdW-DF2 it's from the path's end to saddle 3; and in RPBE it's from the path's end to saddle 2.", "eV": {"r²SCAN+rVV10": 1.97, "HSE06-D3(BJ)": 2.28, "rev-vdW-DF2": 2.07, "RPBE": 3.47, "ωB97M-V on a cluster": 2.13}}, {"quantity": "largest rise", "definition": "Each method's own largest rise from one state to a later one, between the reactants and the products, among the states that it calculated. In r²SCAN+rVV10 it's from the adsorbed complex to saddle 1.", "eV": {"r²SCAN+rVV10": 2.27, "HSE06-D3(BJ)": 2.57, "rev-vdW-DF2": 2.33, "RPBE": 3.66, "ωB97M-V on a cluster": 2.46}}, {"quantity": "adsorption energy", "definition": "The energy of the adsorbed complex less that of the reactants apart. It's negative where the gas binds, before it reacts. Only places near the reacting sites were searched.", "eV": {"r²SCAN+rVV10": -0.23, "HSE06-D3(BJ)": -0.19, "rev-vdW-DF2": -0.16, "RPBE": 0.19, "ωB97M-V on a cluster": -0.19}}, {"quantity": "reaction energy", "definition": "The energy of the products apart less that of the reactants apart. It's negative where the step releases energy. The surface after was relaxed from this path's end, and may not be in its lowest form.", "eV": {"r²SCAN+rVV10": 0.39, "HSE06-D3(BJ)": 0.37, "rev-vdW-DF2": 0.34, "RPBE": 0.06, "ωB97M-V on a cluster": 0.43}}, {"quantity": "reaction energy to the lowest product found", "definition": "The same equation's energy, to the lowest product of a separate search over sites and conformers, which a learned potential proposed and DFT relaxed. No path to that product was calculated. This case's series take this value. Its route or site: directly. In it O78 is bonded to P148 and Si66; P148 is bonded to O78, F150 and F151.", "eV": {"r²SCAN+rVV10": 0.11, "HSE06-D3(BJ)": 0.08, "rev-vdW-DF2": 0.06, "RPBE": -0.15}, "agreement": "The slab's 3 methods with dispersion agree on the sign, and span 0.05 eV, or 45% of r²SCAN+rVV10's value. RPBE, without dispersion, has the opposite sign to r²SCAN+rVV10."}, {"quantity": "reaction energy before anything leaves", "definition": "The energy of the path's end less that of the reactants apart.", "eV": {"r²SCAN+rVV10": 0.07, "HSE06-D3(BJ)": 0.1, "rev-vdW-DF2": 0.1, "RPBE": 0.2, "ωB97M-V on a cluster": 0.14}}, {"quantity": "desorption energy of what leaves", "definition": "The energy of the products apart less that of the path's end. It includes the surface's relaxation afterwards, and no barrier to it was searched for. In r²SCAN+rVV10 its surface after the step lies 0.28 eV above the lowest product found, so a better way to the gas may need up to that much less.", "eV": {"r²SCAN+rVV10": 0.32, "HSE06-D3(BJ)": 0.27, "rev-vdW-DF2": 0.24, "RPBE": -0.13, "ωB97M-V on a cluster": 0.28}}], "states": {"about": "All of these are r²SCAN+rVV10's, unless a key names another method. An atom's number is its place in the cell, and a bonded neighbour is any atom within about 1.3 times the sum of the covalent radii, which at a saddle can be a mere contact. Energies count from the surface before the step, with any arriving gas far away. An imaginary wavenumber is from DFT's curvature along a direction that the optimiser's model gave, so its size is roughly a lower limit. A slab's gap and edges are those of the whole thin slab at its k-points, surface states and underside included, so they aren't the material's own. Where a molecule has no bound empty level, its LUMO is a state of its box. The dipole is the whole cell's, and is positive where its positive end is on top. Bader's charges are from VASP's smooth valence density, in basins that critic2 found, and in tests lay up to 0.23 e from those of our DFT code (about 6% of Si's, and 10% of H's). ", "in_order": [{"state": "the surface before the step", "is": "a minimum", "lengths_Å": {"Si85–O78": 1.58}, "bonded_neighbours_Å": {"O78": "Si85 1.58, Si66 1.62", "Si85": "F145 1.57, F146 1.58, F144 1.60, O78 1.58"}, "bader_charges_e": {"O78": -1.63, "Si85": 3.29}, "gap_eV": {"r²SCAN+rVV10": 6.26, "HSE06-D3(BJ)": 7.45}, "band_edges_from_the_vacuum_eV": {"r²SCAN+rVV10": {"highest_filled": -8.18, "lowest_empty": -1.92}, "HSE06-D3(BJ)": {"highest_filled": -9.12, "lowest_empty": -1.66}}, "dipole_e_Å": -0.07, "angles_deg": {"Si85–O78–Si66": 161}}, {"state": "the arriving gas", "is": "a molecule of PF₃", "lengths_Å": {"F149–P148": 1.57}, "bonded_neighbours_Å": {"P148": "F149 1.57, F150 1.57, F151 1.57", "F149": "P148 1.57"}, "bader_charges_e": {"P148": 2.4, "F149": -0.8}, "homo_lumo_gap_eV": {"r²SCAN+rVV10": 7.1, "HSE06-D3(BJ)": 8.04}}, {"state": "the adsorbed complex", "is": "a minimum off the path, the lowest that was found with the gas whole, which may lie at another site", "energy_eV": -0.23, "lengths_Å": {"F149–P148": 1.57, "P148–F144": 3.07, "P148–O122": 3.25}, "bonded_neighbours_Å": {"O122": "H128 0.97, Si88 1.64", "F144": "Si85 1.61", "P148": "F151 1.57, F149 1.57, F150 1.57", "F149": "P148 1.57"}, "bader_charges_e": {"O122": -1.49, "F144": -0.84, "P148": 2.4, "F149": -0.8, "sum over the atoms from the gas": 0.0}, "gap_eV": {"r²SCAN+rVV10": 6.12, "HSE06-D3(BJ)": 7.14}, "dipole_e_Å": -0.21}, {"state": "the path's start", "is": "a minimum", "energy_eV": -0.17, "lengths_Å": {"Si85–F149": 4.89, "O78–P148": 5.04, "F149–P148": 1.58, "Si85–O78": 1.58}}, {"state": "saddle 1", "is": "a saddle", "energy_eV": 2.04, "lengths_Å": {"Si85–F149": 1.64, "O78–P148": 2.18, "F149–P148": 2.8, "Si85–O78": 1.85}, "angles_deg": {"P148–F149–Si85": 90, "O78–Si85–F149": 86, "F149–P148–O78": 56, "Si85–O78–P148": 107}, "bonded_neighbours_Å": {"O78": "Si66 1.66, Si85 1.85, P148 2.18", "Si85": "F145 1.62, F149 1.64, F144 1.65, F146 1.66, O78 1.85, O77 2.06", "P148": "F151 1.55, F150 1.56, O78 2.18", "F149": "Si85 1.64"}, "bader_charges_e": {"O78": -1.49, "Si85": 3.31, "P148": 2.21, "F149": -0.84}, "gap_eV": {"r²SCAN+rVV10": 4.37, "HSE06-D3(BJ)": 5.5}, "dipole_e_Å": -0.24, "other_bonds_since_the_reactants": "O77–Si85 formed"}, {"state": "intermediate 1", "is": "a minimum", "energy_eV": 1.95, "lengths_Å": {"Si85–F149": 1.61, "O78–P148": 1.83, "F149–P148": 3.02, "Si85–O78": 2.02}, "other_bonds_since_the_reactants": "O77–Si85 formed"}, {"state": "saddle 2", "is": "a saddle", "energy_eV": 1.97, "lengths_Å": {"Si85–F149": 1.6, "O78–P148": 1.76, "F149–P148": 3.06, "Si85–O78": 2.31}, "angles_deg": {"P148–F149–Si85": 87, "O78–Si85–F149": 82, "F149–P148–O78": 59, "Si85–O78–P148": 111}, "bonded_neighbours_Å": {"O78": "Si66 1.70, P148 1.76", "Si85": "F149 1.60, F145 1.61, F144 1.62, F146 1.62, O77 2.02", "P148": "F151 1.56, F150 1.60, O78 1.76", "F149": "Si85 1.60"}, "bader_charges_e": {"O78": -1.54, "Si85": 3.29, "P148": 2.31, "F149": -0.83}, "gap_eV": {"r²SCAN+rVV10": 5.13, "HSE06-D3(BJ)": 6.11}, "dipole_e_Å": -0.37, "other_bonds_since_the_reactants": "O77–Si85 formed"}, {"state": "intermediate 2", "is": "a minimum", "energy_eV": 1.95, "lengths_Å": {"Si85–F149": 1.6, "O78–P148": 1.72, "F149–P148": 3.14, "Si85–O78": 2.61}, "other_bonds_since_the_reactants": "O77–Si85 formed"}, {"state": "saddle 3", "is": "a saddle", "energy_eV": 1.98, "lengths_Å": {"Si85–F149": 1.58, "O78–P148": 1.72, "F149–P148": 3.14, "Si85–O78": 2.59}, "angles_deg": {"P148–F149–Si85": 89, "O78–Si85–F149": 78, "F149–P148–O78": 60, "Si85–O78–P148": 107}, "bonded_neighbours_Å": {"O78": "Si66 1.69, P148 1.72", "Si85": "F149 1.58, F145 1.59, F144 1.59, F146 1.60, O77 2.26", "P148": "F151 1.57, F150 1.60, O78 1.72", "F149": "Si85 1.58"}, "bader_charges_e": {"O78": -1.54, "Si85": 3.28, "P148": 2.32, "F149": -0.83}, "gap_eV": {"r²SCAN+rVV10": 5.03, "HSE06-D3(BJ)": 6.01}, "dipole_e_Å": -0.29}, {"state": "the path's end", "is": "a minimum", "energy_eV": 0.07, "lengths_Å": {"Si85–F149": 1.56, "O78–P148": 1.57, "F149–P148": 5.58, "Si85–O78": 5.32}, "bonded_neighbours_Å": {"O78": "P148 1.57, Si66 1.65", "Si85": "F145 1.56, F149 1.56, F144 1.56, F146 1.57", "P148": "O78 1.57, F151 1.61, F150 1.62", "F149": "Si85 1.56"}, "bader_charges_e": {"O78": -1.57, "Si85": 3.29, "P148": 2.36, "F149": -0.82}, "gap_eV": {"r²SCAN+rVV10": 6.04, "HSE06-D3(BJ)": 6.97}, "dipole_e_Å": 0.28}, {"state": "the surface after the step", "is": "a minimum", "lengths_Å": {"O78–P148": 1.58}, "bonded_neighbours_Å": {"O78": "P148 1.58, Si66 1.65", "P148": "O78 1.58, F151 1.60, F150 1.61"}, "bader_charges_e": {"O78": -1.57, "P148": 2.36}, "gap_eV": {"r²SCAN+rVV10": 6.01, "HSE06-D3(BJ)": 6.96}, "band_edges_from_the_vacuum_eV": {"r²SCAN+rVV10": {"highest_filled": -7.51, "lowest_empty": -1.5}, "HSE06-D3(BJ)": {"highest_filled": -8.23, "lowest_empty": -1.27}}, "dipole_e_Å": 0.27}, {"state": "the leaving gas", "is": "a molecule of SiF₄", "lengths_Å": {"Si85–F149": 1.56}, "bonded_neighbours_Å": {"Si85": "F146 1.56, F145 1.56, F144 1.56, F149 1.56", "F149": "Si85 1.56"}, "bader_charges_e": {"Si85": 3.3, "F149": -0.82}, "homo_lumo_gap_eV": {"r²SCAN+rVV10": 10.5, "HSE06-D3(BJ)": 11.51}}]}, "structures": {"about": "Positions in Å of the reacting groups and the atoms that hold them, with the vacuum along +z. The minima and saddles are r²SCAN+rVV10's. The slab is periodic in its plane, so two bonded atoms may be printed a cell apart.", "the path's start": "Si66 4.17 1.00 12.53; O77 1.23 -0.80 13.05; O78 3.81 0.00 13.77; Si85 3.06 -0.75 14.93; F144 4.04 -0.84 16.17; F145 2.81 -2.28 14.62; F146 1.77 -0.07 15.52; P148 3.08 3.21 17.59; F149 1.55 2.90 17.82; F150 3.52 1.74 17.26; F151 3.51 3.19 19.11", "saddle 1": "Si66 4.19 1.02 12.71; O77 1.24 -0.87 13.32; O78 3.58 0.40 14.13; Si85 2.65 -1.05 14.82; F144 3.78 -1.19 16.00; F145 3.39 -1.99 13.73; F146 1.76 -2.30 15.43; P148 3.81 1.83 15.77; F149 1.66 0.06 15.52; F150 5.03 0.98 16.26; F151 2.97 1.53 17.03", "saddle 2": "Si66 4.23 1.11 12.73; O77 1.18 -0.97 13.39; O78 3.58 0.63 14.23; Si85 2.44 -1.24 14.95; F144 3.61 -1.23 16.06; F145 3.35 -1.89 13.79; F146 1.66 -2.55 15.49; P148 3.87 1.75 15.55; F149 1.46 -0.13 15.55; F150 5.13 0.93 16.09; F151 2.96 1.27 16.71", "saddle 3": "Si66 4.25 1.13 12.73; O77 1.22 -0.98 13.27; O78 3.68 0.64 14.24; Si85 2.38 -1.39 15.18; F144 3.51 -1.29 16.29; F145 3.27 -2.03 14.04; F146 1.51 -2.62 15.70; P148 3.91 1.72 15.55; F149 1.41 -0.18 15.52; F150 5.13 0.89 16.16; F151 2.93 1.22 16.66", "the path's end": "Si66 4.19 1.01 12.54; O77 1.36 -0.88 12.93; O78 3.79 0.00 13.79; Si85 1.42 -2.37 17.91; F144 2.16 -1.02 18.14; F145 0.59 -2.35 16.60; F146 2.50 -3.51 17.81; P148 3.60 0.01 15.35; F149 0.50 -2.67 19.13; F150 3.69 -1.59 15.59; F151 1.99 0.02 15.46"}, "run_times": ["search for the lowest product with the learned potential PET-MAD and D3(BJ), 2 runs (147 to 151 atoms): 502 to 991 s each on 16 vCPUs (AMD EPYC).", "relaxations with the learned potential PET-MAD and D3(BJ) (147 atoms): 961 s on 8 vCPUs (AMD EPYC).", "search for the step's paths with the learned potential PET-MAD and D3(BJ) (151 atoms): 17,215 s on 16 vCPUs (AMD EPYC).", "starts for a second search with the learned potential PET-MAD and D3(BJ) (151 atoms): 448 s on 8 vCPUs (Intel Xeon).", "searches for saddles and their ends with a learned potential, and not DFT (151 atoms): 189 s on one shared H100.", "single points on a second search's paths with the learned potential PET-MAD and D3(BJ) (151 atoms): 332 s on 4 vCPUs (AMD EPYC).", "first guesses at the step's saddles with the learned potential PET-MAD and D3(BJ) (151 atoms): 500 s on 16 vCPUs (Intel Xeon).", "relaxations with a learned potential, and not DFT (146 atoms): 36 s on one shared H100.", "checks of the proposed structures with the learned potential PET-MAD and D3(BJ) (151 atoms): 48 s on 8 vCPUs (Intel Xeon).", "single points of a molecule or a capped cluster in HSE06-D3(BJ), ωB97M-V, r²SCAN+rVV10, in a triple-zeta basis, in PySCF, 4 runs (4 to 15 atoms): 40 to 128 s each on 8 vCPUs (AMD EPYC, Intel Xeon).", "single points of a molecule or a capped cluster in HSE06-D3(BJ), ωB97M-V, r²SCAN+rVV10, in a triple-zeta basis, in PySCF, 5 runs (19 atoms): 129 to 191 s each on 16 vCPUs (AMD EPYC, Intel Xeon)."]}